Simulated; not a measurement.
{"material": "amorphous SiO₂/largely crystalline HfO₂ with an oxide layer of 75% Ga and 25% C", "family": "dipole layers between amorphous silica and largely crystalline hafnia", "design": {"dopant": "C", "codopant": "Ga", "share": 75}, "added_cations_1e14_per_cm2": {"C": 1.81, "Ga": 5.44}, "method": "Learned potentials made this structure. NEP89 quenched the two films, and PET-MAD relaxed them, and then, with every mass set to 25 u, melted the middle of the stack at 5000 K, held it at 3200 K for 4.5 ps, cooled it to 1400 K in 9 ps and then to 100 K, and relaxed it. r²SCAN at 500 eV (PAW, Γ point, dipole correction) then relaxed it for up to 12 steps, towards 0.12 eV/Å. Atoms tagged 0 stayed where the potentials put them, and those tagged 2 moved as one body. The undoped stacks' and crystalline oxides' values were calculated beforehand in the DFT code, with the same PAW files. A threshold shift is the vacuum step of a blank, which is the same stack with a layer of HfO₂, less this stack's. In trials with C alone, no chain of bonds joined the silica to the hafnia in 12 of 16 cells. The shift of such a cell is that of two separate faces with the oxide between them, and not of a bonded gate stack. About half of the carbon was free CO₂.", "check_against_measurements": "This method missed its check: for six elements, differences between mean shifts were 0.32 V off, where 0.25 was allowed and predicting no change gives 0.44. That supports a large change's direction, and not its size. The other quantities are unchecked. No measured shift was compared for C. No measured shift was compared for Ga.", "limits": "There is no silicon channel, gate metal or fixed charge, and the layer was put at the interface by hand. The potentials have no explicit long-range electrostatics. PET-MAD's energies favour large dipoles more than r²SCAN's do, so it probably exaggerates differences between layers. The slab's free faces can set its gap. The melt's height is fixed by an assumed volume for each oxide, which the added thickness mostly repeats.", "note": "This is one small glass. Its step scatters from glass to glass by 0.6 to 1.2 V, depending on the layer, so only the mean of many is a prediction. A state's shares are as the DFT code divides it among the atoms, and another division would give other shares.", "zero_of_the_shifts": "The blank only adds HfO₂ to HfO₂, which should shift nothing, yet its vacuum step lies 0.26 ± 0.05 V from that of the stack with no layer, for an unknown cause. So the zero of these shifts is unsure by about that much, and those from the blank were mostly more negative than the measured ones.", "threshold_shift_of_all_cells_V": {"mean": 0.051, "standard_error": 0.082, "cells": 126, "mean_from_the_stack_with_no_layer": 0.314}, "r2SCAN": {"vacuum_step_hafnia_less_silica_eV": -2.571, "slab_gap_eV": 3.315, "highest_filled_state_shares": {"O": 0.95, "Si": 0.03, "Hf": 0.0, "Ga": 0.02, "C": 0.0}, "lowest_empty_state_shares": {"O": 0.51, "Si": 0.01, "Hf": 0.27, "Ga": 0.2, "C": 0.01}, "threshold_shift_V": 0.73, "largest_force_left_eV_per_angstrom": 0.107, "dopants": {"C": {"effective_coordination_number": 2.49, "oxygen_bond_angstrom": 1.218, "share_of_its_oxygens_on_Si": 0.0, "share_of_its_oxygens_on_Hf": 0.6}, "Ga": {"effective_coordination_number": 3.85, "oxygen_bond_angstrom": 1.863, "share_of_its_oxygens_on_Si": 0.45, "share_of_its_oxygens_on_Hf": 0.45}}, "Si_O_Si_bridges": 41, "oxygens_on_one_Si": 14, "O_O_bonds": 0}, "structure_from_the_learned_potentials": {"cell_angstrom": [10.5, 10.5, 29.0], "elements": "O Si O Si O O Si Si O Si O Si O O O O Si O O O O Si Si O O O Si O O O O O Si O O O O Si O O O O Si O O Si Si Si O O O Si O O Si O O O O O O Si Si O O O O O Si Si Si Si O Hf O O Hf O O O Hf Hf O O O Hf O Hf O Hf O O Hf O O O O Hf O O O O O Hf Hf O O Hf Hf O O Hf Hf O Hf O O Hf O O O O O O O O Hf O Hf O Hf O O O O O O Hf O O O Hf Hf Hf Ga O Ga O Ga O O C O O O O O Ga O O O O C Ga Ga", "tags": "001110000111110001010111100110010101011101101011111100110110000000000011112222222112121111212222121111112121222222222121111222211122121211112111111111111111111111111", "positions_angstrom": [[10.264, 2.8, 5.389], [2.263, 7.018, 6.934], [4.652, 5.532, 12.76], [6.535, 2.304, 13.31], [6.042, 9.903, 11.04], [3.798, 2.827, 8.179], [10.419, 5.594, 7.429], [8.931, 3.667, 5.898], [3.517, 6.931, 5.931], [5.01, 7.014, 12.153], [4.847, 1.387, 9.973], [3.716, 2.518, 9.79], [7.77, 4.434, 11.588], [3.887, 9.314, 9.67], [2.628, 7.058, 8.514], [5.298, 7.05, 7.754], [6.586, 6.3, 8.347], [3.392, 2.127, 15.58], [7.691, 7.498, 8.412], [8.844, 6.566, 10.54], [1.378, 5.684, 6.75], [7.496, 4.774, 15.192], [9.573, 1.174, 16.895], [9.069, 2.643, 9.947], [0.786, 0.057, 11.063], [4.754, 1.205, 6.237], [3.985, 2.627, 6.574], [6.988, 3.454, 14.374], [1.408, 1.526, 13.065], [5.816, 10.239, 8.208], [1.142, 0.468, 6.02], [10.085, 3.56, 12.274], [9.658, 3.0, 8.459], [3.358, 0.115, 12.166], [2.437, 2.69, 6.026], [2.779, 3.946, 13.269], [10.167, 6.987, 8.206], [7.455, 5.887, 11.02], [3.936, 3.89, 10.684], [4.768, 8.281, 13.099], [7.506, 3.908, 5.112], [1.632, 8.244, 10.447], [5.186, 10.309, 9.74], [3.308, 9.922, 7.33], [7.789, 2.043, 12.287], [5.055, 7.336, 6.167], [0.656, 9.441, 9.927], [9.076, 7.536, 9.262], [6.436, 5.631, 9.781], [5.166, 2.895, 12.679], [9.604, 8.948, 9.815], [4.134, 4.078, 12.289], [1.452, 8.335, 6.426], [1.031, 9.946, 8.426], [3.104, 7.906, 9.842], [2.362, 1.933, 10.468], [5.306, 8.948, 5.944], [4.064, 7.04, 10.813], [6.642, 6.901, 11.967], [5.923, 6.235, 5.302], [10.247, 4.506, 8.612], [1.723, 9.815, 7.004], [6.281, 4.722, 5.873], [6.855, 5.044, 7.362], [4.933, 3.802, 5.945], [8.547, 2.899, 7.281], [9.44, 5.187, 6.208], [0.447, 2.175, 7.874], [0.943, 2.064, 6.305], [4.836, 10.209, 6.902], [2.031, 0.893, 11.724], [8.751, 3.135, 11.499], [7.559, 10.468, 20.115], [9.356, 1.351, 19.793], [0.647, 6.358, 23.825], [0.642, 8.8, 23.886], [9.396, 2.412, 23.464], [2.392, 6.407, 21.866], [4.142, 6.357, 23.823], [2.394, 1.16, 21.882], [2.393, 7.653, 23.455], [0.696, 3.904, 18.574], [0.736, 10.466, 20.227], [9.393, 9.132, 22.073], [0.941, 8.179, 16.854], [5.896, 2.412, 23.464], [4.035, 2.57, 19.957], [5.797, 1.458, 19.682], [3.021, 7.574, 16.35], [0.86, 9.179, 18.634], [5.89, 6.411, 21.865], [0.976, 3.868, 15.199], [0.646, 4.995, 22.348], [2.394, 3.878, 22.067], [7.644, 8.8, 23.888], [0.644, 3.557, 23.883], [0.45, 0.996, 16.092], [9.393, 7.656, 23.456], [7.911, 5.147, 20.072], [0.658, 5.134, 20.228], [2.767, 8.316, 19.01], [2.483, 0.125, 18.027], [0.609, 2.484, 20.053], [7.138, 9.033, 18.616], [4.144, 10.247, 22.364], [9.681, 0.047, 18.177], [9.396, 6.408, 21.869], [6.504, 10.317, 15.82], [7.645, 10.248, 22.366], [5.895, 3.883, 22.069], [7.645, 1.115, 23.841], [2.394, 2.41, 23.464], [0.644, 10.247, 22.365], [9.398, 3.878, 22.065], [7.647, 4.994, 22.346], [0.647, 1.113, 23.841], [4.142, 8.798, 23.884], [9.468, 6.348, 19.727], [4.145, 1.112, 23.84], [2.28, 2.722, 18.05], [3.935, 5.254, 20.139], [7.845, 4.19, 16.663], [4.163, 0.006, 20.143], [5.895, 9.136, 22.077], [7.647, 3.557, 23.879], [5.894, 1.164, 21.882], [5.893, 7.654, 23.455], [8.176, 1.109, 16.149], [5.06, 6.842, 16.471], [0.582, 7.653, 19.85], [4.144, 4.994, 22.348], [2.393, 9.133, 22.073], [6.416, 5.99, 15.335], [9.395, 1.159, 21.883], [6.038, 0.792, 13.896], [7.642, 6.36, 23.819], [7.773, 9.301, 14.076], [2.419, 1.414, 19.812], [5.293, 8.794, 15.8], [8.628, 7.921, 19.086], [4.143, 3.555, 23.88], [7.181, 4.154, 18.437], [4.048, 4.2, 18.372], [2.373, 6.521, 19.811], [0.927, 3.198, 13.378], [9.993, 5.374, 17.782], [10.345, 5.308, 15.821], [1.306, 6.45, 15.515], [2.151, 1.381, 16.577], [2.21, 5.287, 18.233], [9.714, 2.506, 17.92], [8.783, 8.813, 13.754], [8.936, 5.388, 14.72], [9.776, 8.341, 13.429], [7.655, 2.467, 19.694], [5.696, 0.17, 17.967], [5.654, 2.884, 18.188], [4.145, 9.464, 18.517], [5.391, 8.045, 18.345], [3.936, 4.919, 16.31], [5.68, 5.465, 18.054], [7.704, 9.118, 16.808], [1.777, 7.389, 16.247], [2.96, 3.875, 15.181], [5.009, 10.023, 12.571]]}, "structure_after_r2SCAN": {"cell_angstrom": [10.5, 10.5, 29.0], "elements": "O Si O Si O O Si Si O Si O Si O O O O Si O O O O Si Si O O O Si O O O O O Si O O O O Si O O O O Si O O Si Si Si O O O Si O O Si O O O O O O Si Si O O O O O Si Si Si Si O Hf O O Hf O O O Hf Hf O O O Hf O Hf O Hf O O Hf O O O O Hf O O O O O Hf Hf O O Hf Hf O O Hf Hf O Hf O O Hf O O O O O O O O Hf O Hf O Hf O O O O O O Hf O O O Hf Hf Hf Ga O Ga O Ga O O C O O O O O Ga O O O O C Ga Ga", "tags": "001110000111110001010111100110010101011101101011111100110110000000000011112222222112121111212222121111112121222222222121111222211122121211112111111111111111111111111", "positions_angstrom": [[10.264, 2.8, 5.389], [2.263, 7.018, 6.934], [4.631, 5.433, 12.741], [6.493, 2.111, 13.176], [6.075, 9.814, 10.99], [3.798, 2.827, 8.179], [10.419, 5.594, 7.429], [8.931, 3.667, 5.898], [3.517, 6.931, 5.931], [4.998, 6.903, 12.107], [4.85, 1.334, 9.984], [3.736, 2.473, 9.765], [7.776, 4.363, 11.582], [3.902, 9.263, 9.663], [2.628, 7.058, 8.514], [5.298, 7.05, 7.754], [6.586, 6.3, 8.347], [3.563, 1.851, 15.312], [7.691, 7.498, 8.412], [8.841, 6.52, 10.528], [1.378, 5.684, 6.75], [7.666, 4.525, 14.936], [9.746, 0.761, 16.544], [9.039, 2.588, 9.898], [0.776, 0.042, 11.032], [4.754, 1.205, 6.237], [3.985, 2.627, 6.574], [7.068, 3.199, 14.231], [1.493, 1.375, 13.081], [5.816, 10.239, 8.208], [1.142, 0.468, 6.02], [10.02, 3.336, 12.253], [9.658, 3.0, 8.459], [3.355, -0.032, 12.11], [2.437, 2.69, 6.026], [2.731, 3.832, 13.119], [10.167, 6.987, 8.206], [7.466, 5.817, 11.004], [3.999, 3.854, 10.619], [4.729, 8.168, 13.041], [7.506, 3.908, 5.112], [1.637, 8.226, 10.452], [5.196, 10.263, 9.722], [3.308, 9.922, 7.33], [7.681, 1.888, 12.086], [5.055, 7.336, 6.167], [0.653, 9.41, 9.91], [9.073, 7.514, 9.262], [6.444, 5.602, 9.77], [5.106, 2.776, 12.671], [9.602, 8.917, 9.836], [4.131, 3.99, 12.218], [1.452, 8.335, 6.426], [1.031, 9.946, 8.426], [3.104, 7.871, 9.842], [2.396, 1.907, 10.498], [5.306, 8.948, 5.944], [4.057, 6.95, 10.773], [6.635, 6.799, 11.973], [5.923, 6.235, 5.302], [10.247, 4.506, 8.612], [1.723, 9.815, 7.004], [6.281, 4.722, 5.873], [6.855, 5.044, 7.362], [4.933, 3.802, 5.945], [8.547, 2.899, 7.281], [9.44, 5.187, 6.208], [0.447, 2.175, 7.874], [0.943, 2.064, 6.305], [4.836, 10.209, 6.902], [2.063, 0.799, 11.688], [8.686, 3.015, 11.435], [7.739, 10.025, 19.764], [9.534, 0.92, 19.431], [0.828, 5.892, 23.453], [0.823, 8.333, 23.515], [9.578, 1.946, 23.092], [2.574, 5.941, 21.495], [4.323, 5.89, 23.452], [2.575, 0.693, 21.511], [2.574, 7.187, 23.084], [0.86, 3.472, 18.171], [0.928, 10.022, 19.863], [9.574, 8.666, 21.702], [1.087, 7.839, 16.439], [6.077, 1.945, 23.092], [4.216, 2.115, 19.613], [5.98, 1.028, 19.334], [3.156, 7.227, 15.913], [1.034, 8.756, 18.258], [6.071, 5.945, 21.494], [1.043, 3.534, 15.155], [0.827, 4.528, 21.976], [2.575, 3.411, 21.695], [7.826, 8.334, 23.517], [0.825, 3.09, 23.511], [0.621, 0.576, 15.749], [9.575, 7.189, 23.085], [8.093, 4.685, 19.743], [0.841, 4.679, 19.865], [2.919, 7.876, 18.625], [2.666, -0.299, 17.647], [0.779, 2.054, 19.674], [7.272, 8.584, 18.301], [4.325, 9.78, 21.993], [9.871, -0.365, 17.82], [9.578, 5.941, 21.498], [6.658, 9.946, 15.547], [7.826, 9.781, 21.995], [6.076, 3.416, 21.698], [7.826, 0.648, 23.47], [2.576, 1.943, 23.093], [0.825, 9.78, 21.993], [9.579, 3.411, 21.693], [7.828, 4.528, 21.974], [0.828, 0.646, 23.469], [4.323, 8.332, 23.513], [9.641, 5.911, 19.373], [4.326, 0.646, 23.468], [2.454, 2.29, 17.716], [4.094, 4.806, 19.779], [8.094, 3.935, 16.387], [4.333, -0.452, 19.782], [6.076, 8.67, 21.705], [7.829, 3.09, 23.507], [6.076, 0.697, 21.511], [6.074, 7.188, 23.084], [8.336, 0.714, 15.824], [5.176, 6.488, 16.182], [0.743, 7.212, 19.445], [4.325, 4.527, 21.976], [2.574, 8.666, 21.702], [6.595, 5.736, 15.088], [9.576, 0.692, 21.512], [6.048, 0.596, 13.768], [7.823, 5.893, 23.448], [7.815, 9.023, 13.747], [2.591, 0.984, 19.443], [5.412, 8.463, 15.584], [8.726, 7.469, 18.823], [4.324, 3.089, 23.509], [7.344, 3.737, 18.112], [4.238, 3.773, 18.017], [2.526, 6.073, 19.44], [0.906, 3.015, 13.277], [10.183, 5.042, 17.493], [10.444, 5.039, 15.577], [1.421, 6.106, 15.111], [2.317, 0.979, 16.193], [2.378, 4.863, 17.866], [9.857, 2.099, 17.562], [8.833, 8.533, 13.434], [9.082, 5.151, 14.425], [9.831, 8.064, 13.119], [7.831, 2.023, 19.35], [5.876, -0.244, 17.644], [5.836, 2.451, 17.839], [4.292, 9.042, 18.138], [5.517, 7.599, 18.044], [4.102, 4.585, 16.013], [5.85, 5.033, 17.742], [7.876, 8.713, 16.518], [1.914, 7.049, 15.818], [3.026, 3.571, 14.964], [5.005, 9.884, 12.482]]}, "run_times": ["melt and quench of 2 cells with the learned potential PET-MAD, 64 runs (165 atoms): 2,053 to 5,381 s each on 4 vCPUs (AMD EPYC, Intel Xeon).", "r²SCAN relaxation, 126 runs (165 atoms): 139 to 1,157 s each on 16 vCPUs (AMD EPYC, Intel Xeon).", "HSE06 single point, 4 runs (165 atoms): 400 to 751 s each on 16 vCPUs (AMD EPYC, Intel Xeon)."]}